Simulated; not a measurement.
{"formula": "Ca5MgZn6", "space_group": "Immm", "property": "Bader charges", "method": {"name": "r²SCAN, with Bader's analysis of the density", "program": "our DFT code", "known_error": "In our tests on over 100 crystals, our DFT code's and VASP's mean charges of an element differed by 0.01 e in the median, and by about 0.3 e at most, in perchlorates, where our DFT code's match a calculation with all the electrons."}, "notes": ["Sites are numbered by element in the order of the structure's list, and are given only where an element's atoms differ by 0.05 e or more.", "A Bader charge is not an oxidation state: in a salt it's usually smaller, and in an alloy it also counts how the atoms share the space.", "Our own script averages the atoms' charges, and gives any maximum of the density on a bond between two like atoms of a non-metal or metalloid to those atoms.", "Electrons between the atoms, as in an electride, count as an atom's unless the density has a maximum there."], "structure": {"cell": {"a": 5.033, "b": 7.203, "c": 15.263}, "sites": [["Ca", "2a", 0, 0, 0], ["Ca", "4i", 0, 0, 0.3264], ["Ca", "4j", 0.5, 0, 0.1647], ["Mg", "2d", 0.5, 0, 0.5], ["Zn", "4h", 0, 0.2225, 0.5], ["Zn", "8l", 0, 0.2694, 0.1567]], "relaxed_in": "r²SCAN", "starting_structure": "a calculated one from the Alexandria database"}, "values": {"mean_charges_e": {"Ca": 1.28, "Mg": 1.43, "Zn": -1.31}, "charges_of_unlike_sites_e": {"Zn1": -1.27, "Zn2": -1.32}, "mean_basin_volumes_Å3": {"Ca": 15.2, "Mg": 8.1, "Zn": 32.1}}, "ground_state": {"method": "r²SCAN", "program": "our DFT code", "energy_above_hull_meV_per_atom": 66, "magnetic_order": "none"}, "run_times": {"this_property": ["Our DFT code, r²SCAN single point with Bader charges (12 atoms, 320 k-points): 12 s on 16 vCPUs (AMD EPYC)."]}}